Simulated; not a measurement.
{"formula": "La3Cu3Zn8", "space_group": "Immm", "property": "Bader charges", "method": {"name": "r²SCAN, with Bader's analysis of the density", "program": "our DFT code", "known_error": "In our tests on over 100 crystals, our DFT code's and VASP's mean charges of an element differed by 0.01 e in the median, and by about 0.3 e at most, in perchlorates, where our DFT code's match a calculation with all the electrons."}, "notes": ["Sites are numbered by element in the order of the structure's list, and are given only where an element's atoms differ by 0.05 e or more.", "A Bader charge is not an oxidation state: in a salt it's usually smaller, and in an alloy it also counts how the atoms share the space.", "Our own script averages the atoms' charges, and gives any maximum of the density on a bond between two like atoms of a non-metal or metalloid to those atoms.", "Electrons between the atoms, as in an electride, count as an atom's unless the density has a maximum there."], "values": {"mean_charges_e": {"La": 1.36, "Cu": -0.36, "Zn": -0.38}, "charges_of_unlike_sites_e": {"Cu1": -0.41, "Cu2": -0.34, "Zn1": -0.32, "Zn2": -0.43}, "mean_basin_volumes_Å3": {"La": 22.3, "Cu": 16.3, "Zn": 18.0}}, "structure": {"cell": {"a": 4.429, "b": 8.969, "c": 13.076}, "sites": [["La", "2a", 0, 0, 0], ["La", "4i", 0, 0, 0.301], ["Cu", "2d", 0.5, 0, 0.5], ["Cu", "4h", 0, 0.1947, 0.5], ["Zn", "8l", 0, 0.2903, 0.1227], ["Zn", "8l", 0, 0.3541, 0.3398]], "relaxed_in": "r²SCAN", "starting_structure": "a calculated one from the Alexandria database"}, "ground_state": {"method": "r²SCAN", "program": "our DFT code", "energy_above_hull_meV_per_atom": 57, "magnetic_order": "none"}, "run_times": {"this_property": ["Our DFT code, r²SCAN single point with Bader charges (14 atoms, 400 k-points): 23 s on 16 vCPUs (AMD EPYC)."]}}